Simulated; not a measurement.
{"formula": "CsMo3S3", "space_group": "P6_3/m", "property": "electric field gradients and quadrupole couplings", "method": {"name": "r²SCAN", "program": "dft", "known_error": "These runs use's own PAW data, which differ from the ground state's."}, "notes": ["The gradients are for atoms at rest. Vzz is the tensor's principal value of largest size. A coupling is the size of eQVzz/h, for the isotope's tabulated quadrupole moment Q (Stone, IAEA, INDC(NDS)-0833, 2021)."], "caution": "Some of these results are doubtful; see the notes after them.", "structure": {"cell": {"a": 9.414, "c": 4.426}, "sites": [["Cs", "2c", "1/3", "2/3", 0.25], ["Mo", "6h", 0.0249, 0.1728, 0.25], ["S", "6h", 0.3276, 0.2786, 0.25]], "relaxed_in": "r²SCAN", "starting_structure": "a calculated one from the Materials Project"}, "values": {"sites": {"Cs": {"Vzz_1e21_V_per_m2": 6.8, "asymmetry": 0.0, "isotope": "133Cs", "quadrupole_coupling_size_MHz": 0.564, "highest_NQR_line_MHz": 0.121}, "Mo": {"Vzz_1e21_V_per_m2": 6.94, "asymmetry": 0.7, "isotope": "95Mo", "quadrupole_coupling_size_MHz": 3.69, "highest_NQR_line_MHz": 1.03}, "S": {"Vzz_1e21_V_per_m2": -2.89, "asymmetry": 0.1, "Vzz_axis": "at right angles to c", "isotope": "33S", "quadrupole_coupling_size_MHz": 4.84, "highest_NQR_line_MHz": 2.43}}}, "ground_state": {"method": "r²SCAN", "program": "dft", "energy_above_hull_meV_per_atom": 0, "magnetic_order": "none"}, "notes_on_the_results": {"notes": ["Among the atoms of S, Vzz lies along 3 different directions.", "By Löwdin's projections in the DFT code, S's p orbital along the axis of Vzz holds 1.57 electrons, and the two across it 1.52 each on average. These counts move charge from anions to cations, so they compare only between sites with like neighbours, and to about 0.03 electron. In our tests an imbalance of under 0.2 electron followed the gradient poorly.", "At Cs and Mo, a coarser mesh of k-points may change the gradient by up to a quarter, or by 0.04 × 10²¹ V/m² where it is small.", "The remaining notes are on the crystal's structure and ground state.", "The ground state's bands, in r²SCAN, touch or overlap only slightly, and that functional can close a real gap."]}, "run_times": {"this_property": ["r²SCAN single point with electric field gradients (14 atoms, 735 k-points): 1.9 min on 4 vCPUs (Intel Xeon).", "r²SCAN single point with electric field gradients on a coarser k-mesh as a check (14 atoms, 297 k-points): 21 s on 4 vCPUs (Intel Xeon).", "r²SCAN single point (14 atoms, 144 k-points): 18 s on 4 vCPUs (AMD EPYC).", "Together these used 10 vCPU-minutes."]}}